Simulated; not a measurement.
{"material": "perovskite BaZrO₃ with 1 In for Zr and 1 F for O in 8 formula units, in the lowest arrangement found, stress-free", "wanted": "its permittivity, soft modes and gap, as a capacitor's dielectric", "series": ["perovskite BaMO₃ with 1 In for M and 1 F for O in 8 formula units, in the lowest arrangement found, stress-free: M changes", "perovskite BaZrO₃ with 1 M for Zr and 1 F for O in 8 formula units, in the lowest arrangement found, stress-free: M changes", "perovskite BaZrO₃ with 1 In for Zr in 8 formula units, made neutral, in the lowest arrangement found, stress-free: what makes it neutral changes", "perovskite AZrO₃ with 1 In for Zr and 1 F for O in 8 formula units, in the lowest arrangement found, stress-free: A changes"], "method": "Plane-wave PAW DFT in VASP 6.6.1 (a patched build, r10), at 0 K and without spin, in a neutral periodic cell, Ba₈Zr₇InO₂₃F. It has a cutoff of 600 eV, mostly the GW potentials, a correction for Pulay stress, and 8 k-points, moved a quarter of a step off Γ. The learned potential PET-MAD relaxed all 3 distinct arrangements of the added and missing atoms. It then searched for distortions from 40 shaken starts, and PBEsol relaxed its lowest 3 minima and went on from the lowest. Each functional relaxed the atoms and the lattice itself, and went on downhill wherever a vibration at Γ was unstable, alone or with a strain, whose stiffness was taken from the learned potential. So only distortions with this cell's period were tried. Force constants are by central differences: along all 117 directions in PBEsol, and along the soft and polar ones (20 in r²SCAN+rVV10 and 21 in the LDA) in the others, with PBEsol's between the rest. Optical permittivities and Born charges are by perturbation theory, which VASP doesn't have for meta-GGAs. So each permittivity that is labelled r²SCAN+rVV10 has that functional's structure and forces, but PBEsol's optical part and Born charges on that structure. For fields of 1 MV/cm, the atoms are relaxed at fixed strain under the field's forces on their zero-field Born charges, with the symmetry that the field leaves. Gaps are on a finer mesh through Γ. A hybrid's is for the r²SCAN+rVV10 structure, as PBEsol's gap there plus the hybrid's change from it on a coarse mesh. The dielectric-dependent hybrid is PBE0 with its share of exact exchange set to 1 over PBEsol's mean optical permittivity there.", "definitions": "Permittivities are relative and at fixed strain, for one domain with classical ions at 0 K, and have no part from moving walls, hopping defects or carriers. a, b and c are the conventional axes of the ideal perovskite structure, as this cell deforms them. Where it shears them, values along a, b and c are along the three perpendicular directions that lie nearest to them. A mean is a third of the trace. A numerical range is for every force constant being 0.1 eV/Å² stiffer or softer, and a permittivity is given as over a value where a direction that carries a dipole is too flat to resolve. The permittivity between two fields is the change in electric displacement over the change in field, each applied to the relaxed cell. An axis's soft mode is the lowest transverse vibration that gives at least a tenth of the ions' permittivity along it, or else the one that gives most. Where several give about a tenth, a slight change in the forces can change which that is. A negative frequency is an imaginary one. A polar distortion is one that allows a polarisation which the ions on their ideal sites wouldn't, and may be only a dopant's off-centring. Shifts are from the nearest ideal sites, less the anions' mean shift. Their polarisation has no part from the electrons, and includes that of the atoms that move around a dopant or vacancy, which isn't ferroelectricity. Space groups hold within 0.012 Å, and coordinations are Hoppe's effective ones. A cell's framework is the bonds of the cations on Zr's sites, up to 1.3 times each one's mean length. The cell counts as its phase while it keeps most of the ideal framework's bonds, gains few others, and keeps roughly its shape, so it may be tilted, distorted, or rebuilt around a dopant.", "known_errors": ["Against measurements, where the first method is judged by marks that were set beforehand. In these checks alone, a cell with any polar distortion counts as having a 1/ε of 0, since none of the measured crystals is ferroelectric.", "1/ε of zirconates, hafnates, scandates and like perovskites at room temperature, in r²SCAN+rVV10, PBEsol and the LDA: 22 values are off by a mean 10%, 13% and 11%, or with signs −2.5%, −8% and −2.3% (mark 20%). That passes.", "1/ε between undoped oxides or their axes, in r²SCAN+rVV10, PBEsol and the LDA: 20 changes are off by 23%, 24% and 26% of their mean size (mark 50%); the sign is right in 20, 20 and 20 of 20 (mark 80%). That passes. Scored again afterwards, with each polar cell's own permittivity: 20 changes are off by 24%, 26% and 26% of their mean size; the sign is right in 20, 19 and 20 of 20.", "1/ε with doping or alloying, in rutile, perovskites and MgO, where Al in rutile has only a sign, in r²SCAN+rVV10, PBEsol and the LDA: 7 changes are off by 132%, 122% and 136% of their mean size (mark 50%); the sign is right in 8, 5 and 7 of 10 (mark 80%). That misses. Scored again afterwards, with each polar cell's own permittivity: 7 changes are off by 62%, 72% and 63% of their mean size; the sign is right in 8, 6 and 7 of 10.", "The permittivity in a field has no check against measurements for such oxides.", "Undoped oxides' soft modes at room temperature, in r²SCAN+rVV10, PBEsol and the LDA: 11 values are off by a mean 17%, 27% and 15%, or with signs −14%, −27% and −9% (mark 15%). That misses.", "Undoped oxides' lattice constants at room temperature, in r²SCAN+rVV10, PBEsol and the LDA: 12 values are off by a mean 0.2%, 0.3% and 1.2%, or with signs −0.2%, −0.3% and −1.2% (mark 0.5%). That passes.", "Undoped oxides' optical permittivity, which for the first method is PBEsol's on its structure, in r²SCAN+rVV10, PBEsol and the LDA: 7 values are off by a mean 15%, 16% and 15%, or with signs 15%, 16% and 15% (mark 10%). That misses.", "Undoped oxides' gaps, mostly optical ones, in HSE06, the dielectric-dependent hybrid, r²SCAN+rVV10, PBEsol and the LDA: 18 values are off by a mean 8%, 6%, 29%, 42% and 40%, or with signs −2.6%, 3.0%, −29%, −42% and −40% (mark 10%); 11 changes are off by 38%, 20%, 38%, 48% and 43% of their mean size (mark 50%); the sign is right in 10, 11, 10, 9 and 10 of 11 (mark 80%). That passes.", "A ferroelectric cell's permittivity is that of one frozen domain. So a dopant or strain that makes it more polar can lower it here, and yet raise it at room temperature, by bringing the Curie point nearer. No such permittivity has a check against measurements.", "A finer k-mesh moved a soft mode's force constant by up to 0.1 eV/Å² in rutile, anatase and SrTiO₃, which is about 3% of a permittivity of 100, and 30% of one of 1,000. Equivalent axes can differ by as much. Four cases were repeated whole on finer meshes, which moved their gaps by under 1%.", "In the first 63 repeats in Quantum ESPRESSO, with other potentials, PBEsol's 1/ε differed by a median 3%. Soft crystals differed more: KTaO₃'s permittivity was about 330 here and 2,500 there, and BaO's 109 and 75.", "A doped cell is one arrangement, and not an average over them. So the arrangement, and the cell's shape, can decide the sign of a change, and of a trend with the share.", "The learned potential slightly favours polar forms. Of the first 135 cells that were searched again from another seed, two ended lower, by 1 and 4 meV per formula unit. "], "doubts": ["Some of these results are doubtful; see the notes after them."], "static_permittivity_along_a_b_c": {"r²SCAN+rVV10": [38.3, 44.4, 38.6], "PBEsol": [41.0, 51.2, 44.3]}, "mean_static_permittivity": {"r²SCAN+rVV10": 40.4, "PBEsol": 45.5}, "optical_permittivity_along_a_b_c": {"PBEsol on the r²SCAN+rVV10 structure": [4.82, 4.72, 4.79], "PBEsol": [4.85, 4.72, 4.79]}, "along b (the most polarisable axis in PBEsol)": {"static_permittivity's_numerical_range": {"r²SCAN+rVV10": [42.9, 46.1], "PBEsol": [49.1, 53.6]}, "permittivity_between_fields_of_±1_MV_per_cm": {"r²SCAN+rVV10": 44.1, "PBEsol": 50.9}, "polarisation_gained_in_each_field_uC_per_cm2": {"r²SCAN+rVV10": [3.8, 3.82], "PBEsol": [4.41, 4.43]}, "energy_stored_in_each_field_J_per_cm3": {"r²SCAN+rVV10": [1.88, 1.9], "PBEsol": [2.19, 2.2]}}, "soft_mode_along_a_b_c_per_cm": {"r²SCAN+rVV10": [120, 105, 116], "PBEsol": [120, 98, 108]}, "its_share_of_the_ions'_permittivity": {"r²SCAN+rVV10": [0.29, 0.41, 0.38], "PBEsol": [0.2, 0.48, 0.43]}, "the_cell's_lowest_and_highest_optical_vibration_per_cm": {"PBEsol": [16, 782]}, "gap_eV": {"r²SCAN+rVV10": 3.7, "PBEsol": 3.19, "HSE06": 4.71, "dielectric-dependent hybrid": 5.09}, "dielectric-dependent_hybrid's_share_of_exact_exchange": 0.209, "space_group": {"r²SCAN+rVV10": "Pm, with a polar distortion", "PBEsol": "Pm, with a polar distortion", "LDA": "Pm, with a polar distortion"}, "a_b_c_A": {"r²SCAN+rVV10": [4.197, 4.211, 4.186], "PBEsol": [4.192, 4.193, 4.166]}, "angles_deg": {"r²SCAN+rVV10": [90.0, 90.0, 90.0], "PBEsol": [90.0, 90.0, 90.0]}, "volume_per_formula_unit_A3": {"r²SCAN+rVV10": 73.98, "PBEsol": 73.22}, "mean_polar_shift_of_Zr_along_a_b_c_A": {"r²SCAN+rVV10": [0.0, 0.021, 0.0], "PBEsol": [0.0, 0.021, -0.001]}, "polarisation_of_the_ions'_shifts_by_formal_charges_uC_per_cm2": {"r²SCAN+rVV10": 1.7, "PBEsol": 1.7}, "mean_angle_at_the_anions_that_join_octahedra_deg": {"r²SCAN+rVV10": 173.7, "PBEsol": 170.6}, "what_explains_them_in_r²SCAN+rVV10": {"by_element": {"Ba": {"mean_bond_A": 2.953, "shortest_bond_A": 2.82, "coordination": 11.6, "largest_shift_A": 0.05, "mean_PBEsol_born_charge_along_a_b_c_e": [2.75, 2.78, 2.69]}, "Zr": {"mean_bond_A": 2.096, "shortest_bond_A": 1.951, "coordination": 6.0, "largest_shift_A": 0.11, "mean_PBEsol_born_charge_along_a_b_c_e": [5.98, 5.79, 5.97]}, "In": {"mean_bond_A": 2.135, "shortest_bond_A": 2.093, "coordination": 5.9, "largest_shift_A": 0.07, "mean_PBEsol_born_charge_along_a_b_c_e": [3.94, 3.31, 3.93]}, "O": {"largest_shift_A": 0.23, "mean_PBEsol_born_charge_along_a_b_c_e": [-2.89, -2.77, -2.86]}, "F": {"largest_shift_A": 0.19, "mean_PBEsol_born_charge_along_a_b_c_e": [-1.36, -2.4, -1.34]}}, "framework's_bonds": {"ideal": 48, "lost": 0, "new": 0}, "valence_edge": {"over_the_mean_potential_at_the_oxygen_cores_eV": 121.84, "elements'_shares": {"O": 0.87, "In": 0.09}}, "conduction_edge": {"over_the_mean_potential_at_the_oxygen_cores_eV": 125.54, "elements'_shares": {"Zr": 0.9, "Ba": 0.06, "O": 0.05}}}, "changes": {"from": "perovskite BaZrO₃, stress-free", "1000 over the mean static permittivity": {"r²SCAN+rVV10": 4.1, "PBEsol": 4.0, "methods_agree_on_the_sign": "yes"}, "the permittivity between fields of ±1 MV/cm along the most polarisable axis": {"r²SCAN+rVV10": -4.3, "PBEsol": -5.3, "methods_agree_on_the_sign": "yes"}, "the gap, in eV": {"r²SCAN+rVV10": -0.04, "PBEsol": -0.06, "HSE06": -0.04, "dielectric-dependent hybrid": 0.02, "methods_agree_on_the_sign": "too close to tell"}}, "r²SCAN+rVV10_structure": {"cell_A": [[8.394, 0.0, 0.0], [0.0, 8.422, 0.001], [0.0, 0.001, 8.372]], "fractional_positions": {"Ba": "0.9980 0.9977 0.0015; 0.9989 0.9974 0.4998; 0.9993 0.5042 0.0013; 0.9974 0.5041 0.4981; 0.5020 0.9977 0.0015; 0.5011 0.9974 0.4998; 0.5007 0.5042 0.0013; 0.5026 0.5041 0.4981", "Zr": "0.2500 0.2491 0.2504; 0.2500 0.2627 0.7484; 0.2500 0.7512 0.2503; 0.7500 0.2508 0.2501; 0.7500 0.2491 0.7501; 0.7500 0.7504 0.2501; 0.7500 0.7511 0.7502", "In": "0.2500 0.7407 0.7488", "O": "0.2500 0.2629 0.9983; 0.0000 0.2511 0.2504; 0.2500 0.0008 0.2305; 0.2500 0.2224 0.5017; 0.0017 0.2420 0.7502; 0.2500 0.7351 0.0033; 0.9991 0.7490 0.2502; 0.2500 0.4988 0.2686; 0.2500 0.7749 0.4967; 0.9967 0.7555 0.7506; 0.2500 0.4933 0.7265; 0.7500 0.2364 0.0002; 0.5000 0.2511 0.2504; 0.7500 0.0003 0.2626; 0.7500 0.2654 0.5001; 0.4983 0.2420 0.7502; 0.7500 0.0008 0.7362; 0.7500 0.7633 0.0011; 0.5009 0.7490 0.2502; 0.7500 0.5004 0.2360; 0.7500 0.7354 0.4992; 0.5033 0.7555 0.7506; 0.7500 0.4989 0.7637", "F": "0.2500 0.0036 0.7722"}}, "notes_on_the_results": {"doubts": ["In r²SCAN+rVV10, PBEsol and the LDA the cell is polar, so its permittivity may be a frozen ferroelectric's, and far from that at room temperature.", "In r²SCAN+rVV10 and PBEsol a vibration is so flat that the space group, and the directions of any tilts or polarisation, aren't settled."]}, "run_times": ["a search with the learned potential PET-MAD (40 atoms): 254 s on 16 vCPUs (Intel Xeon).", "PBEsol relaxation in VASP, 4 runs (40 atoms): 433 to 1,124 s each on 32 vCPUs (AMD EPYC, Intel Xeon).", "PBEsol forces on displaced atoms in VASP, 8 runs (40 atoms): 1,392 to 2,942 s each on 32 vCPUs (AMD EPYC, Intel Xeon).", "r²SCAN+rVV10 relaxation in VASP, 2 runs (40 atoms): 1,317 to 2,205 s each on 32 vCPUs (AMD EPYC, Intel Xeon).", "PBEsol permittivity and Born charges by perturbation theory in VASP, 2 runs (40 atoms): 2,783 to 2,959 s each on 32 vCPUs (AMD EPYC).", "r²SCAN+rVV10 forces on displaced atoms in VASP, 6 runs (40 atoms): 996 to 2,178 s each on 32 vCPUs (AMD EPYC, Intel Xeon).", "r²SCAN+rVV10 relaxation under constant forces in VASP, 3 runs (40 atoms): 809 to 2,922 s each on 32 vCPUs (AMD EPYC, Intel Xeon).", "r²SCAN+rVV10 levels on a fine mesh in VASP (40 atoms): 1,168 s on 32 vCPUs (AMD EPYC).", "PBEsol relaxation under constant forces in VASP, 2 runs (40 atoms): 341 to 526 s each on 32 vCPUs (AMD EPYC, Intel Xeon).", "PBEsol levels on a fine mesh in VASP, 2 runs (40 atoms): 528 to 762 s each on 32 vCPUs (AMD EPYC, Intel Xeon).", "LDA relaxation in VASP (40 atoms): 505 s on 32 vCPUs (Intel Xeon).", "LDA forces on displaced atoms in VASP, 3 runs (40 atoms): 435 to 1,619 s each on 32 vCPUs (AMD EPYC).", "LDA permittivity and Born charges by perturbation theory in VASP (40 atoms): 2,039 s on 32 vCPUs (AMD EPYC).", "LDA relaxation under constant forces in VASP, 2 runs (40 atoms): 223 to 347 s each on 32 vCPUs (AMD EPYC, Intel Xeon).", "LDA levels on a fine mesh in VASP (40 atoms): 972 s on 32 vCPUs (AMD EPYC).", "HSE06 single point in VASP (40 atoms): 899 s on 32 vCPUs (AMD EPYC).", "dielectric-dependent hybrid single point in VASP (40 atoms): 700 s on 32 vCPUs (AMD EPYC)."]}